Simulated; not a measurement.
{"formula": "K2LiAlF6", "space_group": "Fm-3m", "property": "Seebeck coefficient against doping and temperature", "of": {"carriers": "electrons"}, "method": {"name": "Boltzmann equation at a constant relaxation time, on HSE06's bands with spin–orbit coupling, as our own script fitted them to its levels and r²SCAN's", "program": "The DFT code and BoltzTraP2 26.3.1", "known_error": "In our only tests with gaps over 1 eV in r²SCAN, on three oxides and TiCoSb, whose gaps reach 2.2 eV, it fell short of all 14 measured coefficients, typically by a third."}, "notes": ["BoltzTraP2 interpolated the bands from 45 k-points that symmetry leaves distinct, and misses further points near the edges by about 1 meV.", "Each mass is that of one parabolic band with as many electrons and the same conductivity or Seebeck coefficient.", "While one sign of carrier conducts, the coefficient depends on how the relaxation time changes with energy, and not on its length. The second set of values has scattering in proportion to the density of states, which in doped crystals missed measurements by more, nearly always falling short, and sometimes had the wrong sign.", "The highest power factor is sought among the dopings of 10¹⁷ to 10²¹ per cm³ that give the coefficient the carriers' own sign, and leave the Fermi level within 0.5 eV of the gap.", "Doping only moves the Fermi level in the static crystal's bands, which is crude at 10²¹ per cm³. Phonon drag and polarons are left out, and whether the crystal can be so doped or so heated isn't calculated.", "The remaining notes are on the crystal's structure and ground state.", "The gap of a halide in r²SCAN is typically 25 to 35% too narrow, by our tests."], "caution": "Some of these results are doubtful; see the notes after them.", "structure": {"cell": {"a": 7.816}, "sites": [["K", "8c", 0.25, 0.25, 0.25], ["Li", "4a", 0, 0, 0], ["Al", "4b", 0.5, 0.5, 0.5], ["F", "24e", 0.2671, 0, 0]], "relaxed_in": "r²SCAN", "starting_structure": "a measured one from the Crystallography Open Database"}, "values": {"net_doping_per_cm3": [1e+18, 1e+19, 1e+20, 1e+21], "seebeck_coefficient_microvolt_per_K": {"300 K": [-418, -226, -75, null], "600 K": [-508, -312, -134, null], "900 K": [-561, -364, -178, null]}, "seebeck_coefficient_with_scattering_by_density_of_states_microvolt_per_K": {"300 K": [-369, -183, -51, null], "600 K": [-461, -266, -99, null], "900 K": [-514, -317, -137, null]}, "conductivity_over_relaxation_time_1e18_per_ohm_m_s": {"300 K": [0.05, 0.5, 4.9, null], "600 K": [0.049, 0.49, 4.8, null], "900 K": [0.048, 0.48, 4.8, null]}, "fermi_level_above_the_conduction_band_bottom_eV": {"300 K": [-0.06, 0.01, 0.13, null], "600 K": [-0.17, -0.05, 0.12, null], "900 K": [-0.31, -0.13, 0.09, null]}, "conductivity_mass_in_electron_masses": {"300 K": [0.56, 0.56, 0.58, null], "600 K": [0.57, 0.57, 0.58, null], "900 K": [0.58, 0.58, 0.59, null]}, "seebeck_mass_in_electron_masses": {"300 K": [0.56, 0.56, 0.56, null], "600 K": [0.56, 0.56, 0.56, null], "900 K": [0.56, 0.56, 0.57, null]}, "highest_power_factor_over_relaxation_time_1e10_W_per_m_K2_s": {"300 K": 3.1, "600 K": 8.8, "900 K": 16}, "doping_at_that_power_factor_per_cm3": {"300 K": 4e+19, "600 K": 1e+20, "900 K": 2e+20}, "seebeck_coefficient_at_that_power_factor_microvolt_per_K": {"300 K": -128, "600 K": -132, "900 K": -133}, "gap_of_these_bands_eV": 10.2}, "ground_state": {"method": "r²SCAN", "program": "dft", "energy_above_hull_meV_per_atom": 0, "magnetic_order": "none"}, "notes_on_the_results": {"notes": ["The bands are r²SCAN's, corrected by a fit to HSE06's own levels at 42 k-points. Near the edges the fit misses a point that is left out of it by about 1 meV, on average.", "The bands have a gap of 10.20 eV, against a gap of 8.88 eV in r²SCAN with spin–orbit coupling.", "Within 0.3 eV of their bottom, the conduction bands have minima at Γ (one valley).", "A null Seebeck coefficient at one doping is where the Fermi level would lie over 0.5 eV beyond the gap, which wasn't calculated."]}, "run_times": {"this_property": ["r²SCAN+SOC single point with band energies, 3 runs (10 atoms, 4×4×4 k-mesh): from 4 s (bands at 8 k-points) to 10 s (bands at 20 k-points) on 4 vCPUs (AMD EPYC), summing to 20 s.", "r²SCAN+SOC single point with band energies (10 atoms, 4×4×4 k-mesh, bands at 46 k-points): 9 s on 16 vCPUs (AMD EPYC).", "Gaussian-process model of a hybrid's correction to the bands, 3 runs: 1 to 2 s each on 4 vCPUs (AMD EPYC), summing to 4 s.", "HSE06+SOC single point with band energies, 2 runs (10 atoms, 4×4×4 k-mesh, light settings): 39 s (bands at 15 k-points) and 40 s (bands at 19 k-points) on 16 vCPUs (AMD EPYC).", "BoltzTraP2, band interpolation and Boltzmann transport (10 atoms, 10 bands, 45 irreducible k-points): 10 s on 4 vCPUs (AMD EPYC).", "BoltzTraP2, band interpolation and search for valleys (10 atoms, 10 bands, 45 irreducible k-points): 4 s on 4 vCPUs (AMD EPYC).", "Together these used 26 vCPU-minutes."]}}